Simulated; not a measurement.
{"title": "Selective deposition: binding and first reactions of Co(CO)₃(NO) [tricarbonyl(nitrosyl)cobalt] on bare Co(0001)", "notation": "A star marks what is bound to the surface. CO is carbonyl and NO is nitrosyl.", "series": [{"series": "Selective deposition: Co(CO)₃(NO) [tricarbonyl(nitrosyl)cobalt] on each surface", "what_changes": "the surface"}, {"series": "Selective deposition: each precursor on bare Co(0001)", "what_changes": "the precursor"}], "method": {"slab": "The slab was cut from the bulk crystal, with 4 atomic layers. The lowest 2 are held at the bulk's places. For this record DFT relaxed all but the 32 held atoms of the slab's 64 (Co₆₄), in a periodic cell of 9.85 by 9.85 Å at 120° (0.84 nm²) that is 25 Å high.", "dft": "Plane-wave PAW DFT in our DFT code, with a cutoff of 540 eV (around which the plane waves fade out), a 3×3 mesh of k-points shifted from Γ by 0.5 and 0.5 of a step, Gaussian smearing of 0.2 eV and a dipole correction. Each gas is one molecule in a box, at the same cutoff. Structures were converged on r²SCAN+rVV10's own forces, to 0.03 eV/Å unless a doubt says otherwise, by our optimiser, in which a learned potential only chooses the next point. Each energy is then a single point with a search for lower electronic states, magnetic ones included. That search keeps the slab's magnetic order.", "search_for_poses": "Poses of the whole molecule were proposed by the learned potential PET-MAD-S 1.6.0, the learned potential PET-OMat-S 1.0.0 and another learned potential, from 320 starts and by brief heating. DFT relaxed 6 of the lowest. The bound state is the lowest that stayed whole, of those and of the reactions' own starts, and a lower one may exist.", "search_for_reactions": "The sorts of reaction were chosen by rule, from the molecule's groups and the face's sites. Each was searched with the potential PET-MAD (PET-MAD-S 1.6, learned from r²SCAN without spin), with D3(BJ) added, from many docked starts at a few sites of each kind and from the lowest poses, by climbing from half-made bonds and by driving them. DFT followed the likeliest paths of the likeliest sorts, going by their tops and by how firmly their products are held. A product is its own path's, and a lower one may lie at another site. A saddle has a negative curvature in DFT, and was followed down on both sides. No barrier was searched for between the gas, the bound state and a path's own start. A lower path, or another reaction altogether, may exist.", "warnings": "The optimiser's points go through the program's interface for dynamics, which can warn of a trajectory's energy whenever the search jumps to an unrelated structure. A real change of electronic state at a given structure shows against its single point, and is then listed as a doubt.", "states": "All of these are r²SCAN+rVV10's, unless a key names another method. An atom's number is its place in the cell, and a bonded neighbour is any atom within about 1.3 times the sum of the covalent radii, which at a saddle can be a mere contact. Energies count from the surface before the step, with any arriving gas far away. An imaginary wavenumber is from DFT's curvature along a direction that the optimiser's model gave, so its size is a lower limit. Atoms' moments are Hirshfeld's. Where a molecule has no bound empty level, its LUMO is a state of its box. A d band's centre is taken from 10 eV below the Fermi level to 5 eV above. The dipole is the whole cell's, and is positive where its positive end is on top. Positions are those of the molecule and the atoms that hold it, with the vacuum along +z."}, "known_errors": ["This method's transition states missed our check against measurements: r²SCAN+rVV10 put 18 of 19, mostly of small molecules on silicon and metals, lower against the gas than experiments do, and was off by 0.38 eV on average (76% of their mean size, or 3.7 decades in a rate at 250 °C), and rev-vdW-DF2 by 0.30 eV (59%). A second check judged r²SCAN+rVV10's mean errors by pass marks that we fixed beforehand. Its measurements are mostly of small molecules, and its desorptions mostly of weakly bound ones, near 200 K. The 55 free-energy barriers to desorption from metals were 22% off, mostly too high, which passes, but is no better than guessing one value for all (rev-vdW-DF2 was 30% off, mostly too low, and misses). Without Au and Ag r²SCAN+rVV10's error is 32%, which would miss. The 31 on bare oxides and graphite were 18% off, which passes (rev-vdW-DF2 was 29% off, and misses). The 20 prefactors of desorption were 1.5 decades off, mostly too high, which only just passes, but is no better than guessing one value for all. The 16 free-energy barriers to a first reaction on metals were 26% off, mostly too low, which misses (rev-vdW-DF2 was 26% off, mostly too low, and misses). The 14 free-energy barriers to a layer's decomposition on metals were 51% off, mostly too high, which misses, and is no better than guessing one value for all (rev-vdW-DF2 was 50% off, and misses). The worst was four times too high, in a perfect layer that left its fragments no free site, and 3 more layers gave no value. The 10 chances that a precursor reacts at a collision were 4.2 decades off, too high in 8, which misses, and is no better than guessing one value for all (rev-vdW-DF2 was 4.0 decades off, too high in 8, and misses). About half of those references are our estimates from the dose that saturates a face, whereas the calculation is for its best site. The 12 chances that H₂ or CH₄ reacts at a collision with a metal were 1.6 decades off, too high in 12, which passes (rev-vdW-DF2 was 1.0 decades off, too high in 10, and passes). The 43 full layers' densities were 27% off, which misses. On metals the outcome was right for 42 of 43 molecules that react on heating, and 18 of 27 that leave whole, which misses. Another 5 of its slowest cases hadn't ended. No rate was checked for a precursor of Mo, Ru or Hf, on a native oxide, or for any precursor on a layer.", "In r²SCAN+rVV10, 39 bound states moved by 0.02 eV on average (1% of the binding), and by 0.2 eV at most. The tops of 34 fastest reactions moved by 0.11 eV (11% of the barrier): four were lower by 0.1 to 0.5 eV, and three were higher, the worst by 0.8 and 1.2 eV. Once a slower reaction's top fell by 0.5 eV, which made it the fastest. Both searches share their potentials and their rules for sites, so they can miss the same path.", "Four cases with cobalt's spin, three of them on its oxide, were repeated in VASP as r²SCAN+rVV10 single points. Of their 14 energies, 12 agree within 0.03 eV (by 1% of their mean size, on average). The other two are 0.4 and 1.1 eV higher in VASP (32% and 24%), which kept another spin in the first, and probably another electronic state in the second. Two repeats on the metal didn't finish.", "Outside the rates, energies are electronic ones, extrapolated to no smearing, with no zero-point, thermal or entropy terms and no spin–orbit coupling. They hold for this slab and coverage, and the slab's size wasn't varied for this case.", "The face is one ideal slab, without steps, defects or impurities other than any that its description names, and it carries one such molecule in each cell.", "These are calculated steps on ideal slabs, and no forecast of whether or where a film grows, even where the methods agree. A rule that we built on such steps called 22 of 50 published cases of selective deposition rightly (44%), where always saying “no selectivity” gets 25."], "binding": {"value": {"quantity": "adsorption energy, which is negative where it binds. With its sign turned it's the barrier to desorption, if none lies in the way of adsorption", "eV": {"r²SCAN+rVV10": -2.68, "optB88-vdW": -2.52, "rev-vdW-DF2": -2.57, "RPBE": -0.61}}, "relaxed_poses_above_the_lowest_in_r²SCAN+rVV10_eV": "0.00, 0.02, 0.08, 0.16, 2.17, 2.17. These are the relaxations' own energies, before any search for a lower magnetic state.", "held_by": "2 bonds between its C and the face's Co, 3 bonds between its N and the face's Co, 3 bonds between its Co and the face's Co and 1 bond between its O and the face's Co", "shortest_distances_Å": {"its C to the face's Co": 1.91, "its N to the face's Co": 1.88, "its Co to the face's Co": 2.39}, "its_most_stretched_bond": "Co–N, by 14%", "states": {"the surface alone": {"bonded_neighbours_Å": {"Co54": "9 Co at 2.39 to 2.46", "Co55": "9 Co at 2.39 to 2.46"}, "bader_charges_e": {"Co54": -0.02, "Co55": -0.02}, "moments_muB": {"cell": 114.57, "Co54": 1.8, "Co55": 1.8}, "work_function_eV": 5.11, "d_band_centres_from_the_fermi_level_eV": {"Co54": -1.72, "Co55": -1.72}, "cell's_moment_by_method_muB": {"r²SCAN+rVV10": 114.6, "rev-vdW-DF2": 106.6, "optB88-vdW": 106.2, "RPBE": 107.5}, "dipole_e_Å": 0.02}, "the free molecule": {"bonded_neighbours_Å": {"Co65": "N72 1.64, C66 1.78, C70 1.78, C68 1.78", "C66": "O67 1.14, Co65 1.78", "C70": "O71 1.14, Co65 1.78"}, "bader_charges_e": {"Co65": 0.78, "C66": 1.01, "C70": 1.01}, "homo_lumo_gap_eV": {"r²SCAN+rVV10": 3.35}}, "the bound molecule": {"bonded_neighbours_Å": {"Co54": "C70 1.91, 10 Co at 2.34 to 2.58", "Co55": "C66 1.92, 10 Co at 2.43 to 2.62", "Co65": "C68 1.75, C70 1.86, C66 1.93, N72 1.87, Co54 2.39, Co50 2.47, Co55 2.62", "C66": "O67 1.17, Co55 1.92, Co65 1.93", "C70": "O71 1.20, Co65 1.86, Co54 1.91"}, "bader_charges_e": {"Co54": 0.0, "Co55": 0.08, "Co65": 0.64, "C66": 0.79, "C70": 0.65, "sum over the atoms from the gas": -1.33}, "moments_muB": {"cell": 113.59, "Co54": 1.44, "Co55": 1.44, "Co65": -0.11, "C66": -0.05, "C70": -0.05}, "work_function_eV": 5.59, "dipole_e_Å": -0.2}}, "vibrations": {"method": "r²SCAN+rVV10, harmonic, with imaginary wavenumbers written as negative", "moving_atoms": "C3CoNO4", "zero_point_energy_less_the_reactants_eV": -0.07, "wavenumbers_per_cm": [2108, 1852, 1685, 1147, 555, 554, 529, 486, 428, 400, 389, 378, 371, 366, 336, 294, 286, 211, 200, 182, 147, 125, 98, 77, 57, 49, 33]}, "positions_Å": "Co49 1.25 0.77 12.12; Co50 -0.04 2.88 11.98; Co54 2.54 2.83 11.94; Co55 1.21 4.96 12.18; Co61 -1.29 0.68 12.12; Co65 1.36 3.08 14.00; C66 0.96 4.97 14.08; O67 0.68 5.74 14.92; C68 1.31 2.89 15.74; O69 1.29 2.78 16.88; C70 3.19 3.01 13.73; O71 4.26 2.99 14.26; N72 0.18 1.74 13.45; O73 -0.79 1.10 14.01"}, "reactions": [{"sort": "scission of its N–O bond", "equation": "Co(CO)₃(NO) → O* + C₃CoNO₃*", "reacting_bonds": {"where_the_path's_search_began": "over one Co atom", "bonds_to_break": ["N72–O73"], "pairs_that_the_search_drew_together": ["N72–Co60", "O73–Co60"]}, "outcome": "One saddle was found on the path. The product has a lower form, which a learned potential found and DFT relaxed, and the way to it wasn't calculated. The reaction energy is that form's.", "values": [{"quantity": "barrier, from the bound molecule to the highest saddle", "eV": {"r²SCAN+rVV10": 0.42, "optB88-vdW": 0.61, "rev-vdW-DF2": 0.56, "RPBE": 0.84}, "agreement": "The slab's 3 methods with dispersion span 0.19 eV, or 45% of r²SCAN+rVV10's value."}, {"quantity": "energy of the highest saddle, from the reactants apart", "eV": {"r²SCAN+rVV10": -2.26, "optB88-vdW": -1.91, "rev-vdW-DF2": -2.01, "RPBE": 0.23}}, {"quantity": "reaction energy with all the products on the surface, from the reactants apart", "eV": {"r²SCAN+rVV10": -4.52, "optB88-vdW": -4.32, "rev-vdW-DF2": -4.33, "RPBE": -2.24}}], "states": [{"state": "the path's start", "is": "a minimum", "energy_eV": -2.53, "lengths_Å": {"N72–O73": 1.32, "N72–Co60": 2.45, "O73–Co60": 2.03}, "bonded_neighbours_Å": {"Co60": "O73 2.03, 9 Co at 2.41 to 2.58", "N72": "O73 1.32, Co65 1.81, Co55 1.87, Co56 1.89", "O73": "N72 1.32, Co60 2.03"}, "bader_charges_e": {"Co60": 0.2, "N72": -0.47, "O73": -0.59, "sum over the atoms from the gas": -1.73}, "moments_muB": {"cell": 114.05, "Co60": 1.8, "N72": -0.08, "O73": 0.04}, "work_function_eV": 5.44, "dipole_e_Å": -0.13, "other_bonds_since_the_reactants": "Co50–Co65, Co50–C66, Co51–Co65, Co51–C70, Co54–C66, Co55–Co65, Co55–N72, Co56–N72 and 2 more formed"}, {"state": "the saddle", "is": "a saddle", "energy_eV": -2.26, "lengths_Å": {"N72–O73": 1.63, "N72–Co60": 2.57, "O73–Co60": 1.93}, "imaginary_wavenumber_per_cm": 483, "bonded_neighbours_Å": {"Co60": "O73 1.93, 9 Co at 2.39 to 2.66", "N72": "O73 1.63, Co56 1.80, Co65 1.81, Co55 1.85", "O73": "N72 1.63, Co60 1.93, Co56 2.09, Co57 2.14"}, "bader_charges_e": {"Co60": 0.25, "N72": -0.69, "O73": -0.73, "sum over the atoms from the gas": -2.11}, "moments_muB": {"cell": 114.15, "Co60": 1.83, "N72": -0.02, "O73": 0.11}, "work_function_eV": 5.49, "dipole_e_Å": -0.16, "other_bonds_since_the_reactants": "Co50–Co65, Co50–C66, Co51–Co65, Co51–C70, Co54–C66, Co54–O67, Co55–Co65, Co55–N72 and 5 more formed"}, {"state": "the path's end", "is": "a minimum", "energy_eV": -4.23, "lengths_Å": {"N72–O73": 2.62, "N72–Co60": 3.07, "O73–Co60": 1.86}, "bonded_neighbours_Å": {"Co60": "O73 1.86, 9 Co at 2.40 to 2.58", "N72": "Co56 1.76, Co65 1.77, Co51 1.83, Co55 1.83", "O73": "Co57 1.80, Co60 1.86, Co56 1.89"}, "bader_charges_e": {"Co60": 0.28, "N72": -1.03, "O73": -0.97, "sum over the atoms from the gas": -2.61}, "moments_muB": {"cell": 113.35, "Co60": 1.84, "N72": -0.07, "O73": 0.2}, "work_function_eV": 5.53, "dipole_e_Å": -0.17, "other_bonds_since_the_reactants": "Co50–Co65, Co50–C66, Co51–Co65, Co51–C70, Co51–N72, Co54–C66, Co55–Co65, Co55–N72 and 5 more formed"}, {"state": "the settled product", "bonded_neighbours_Å": {"Co60": "O73 1.85, 9 Co at 2.40 to 2.58", "N72": "Co51 1.78, Co56 1.81, Co55 1.82, Co65 1.84", "O73": "Co57 1.82, Co60 1.85, Co56 1.88"}, "bader_charges_e": {"Co60": 0.28, "N72": -1.03, "O73": -0.98}, "moments_muB": {"cell": 113.71, "Co60": 1.84, "N72": -0.09, "O73": 0.2}, "work_function_eV": 5.27, "dipole_e_Å": -0.06}], "positions_Å": {"the saddle": "Co50 0.03 2.84 12.19; Co51 -1.33 4.96 12.08; Co54 2.50 2.82 12.03; Co55 1.30 5.02 12.07; Co56 -0.12 7.14 12.02; Co57 1.22 9.21 12.09; Co60 2.54 7.10 12.03; Co62 -2.52 2.80 12.05; Co65 0.06 4.57 14.11; C66 1.23 3.20 13.74; O67 2.21 2.69 14.22; C68 0.05 4.53 15.86; O69 0.04 4.50 17.00; C70 -1.62 3.90 13.70; O71 -2.48 3.23 14.20; N72 0.56 6.13 13.34; O73 1.33 7.56 13.46", "the settled product": "Co50 0.01 2.80 12.01; Co51 -1.31 4.98 12.02; Co55 1.26 4.91 12.08; Co56 -0.05 7.14 12.25; Co57 1.21 9.31 12.03; Co60 2.52 7.09 12.04; Co61 3.72 9.24 12.04; Co65 -0.14 4.00 14.10; C66 -0.48 2.18 13.73; O67 -0.85 1.18 14.27; C68 1.24 3.79 15.19; O69 2.11 3.66 15.91; C70 -1.43 4.26 15.28; O71 -2.26 4.42 16.04; N72 -0.06 5.57 13.14; O73 1.36 7.94 13.21"}}, {"sort": "scission of its Co–CO bond", "equation": "Co(CO)₃(NO) → Co(CO)₂(NO)* + CO*", "reacting_bonds": {"where_the_path's_search_began": "with only the ligand brought to a Co atom bonded to nine Co", "bonds_to_break": ["Co65–C66"], "pairs_that_the_search_drew_together": ["C66–Co55"]}, "outcome": "One saddle was found on the path.", "values": [{"quantity": "barrier, from the bound molecule to the highest saddle", "eV": {"r²SCAN+rVV10": 0.09, "optB88-vdW": 0.07, "rev-vdW-DF2": 0.08, "RPBE": 0.05}, "agreement": "The slab's 3 methods with dispersion span 0.02 eV, about a value near zero."}, {"quantity": "energy of the highest saddle, from the reactants apart", "eV": {"r²SCAN+rVV10": -2.58, "optB88-vdW": -2.44, "rev-vdW-DF2": -2.48, "RPBE": -0.56}}, {"quantity": "reaction energy with all the products on the surface, from the reactants apart", "eV": {"r²SCAN+rVV10": -2.87, "optB88-vdW": -2.52, "rev-vdW-DF2": -2.58, "RPBE": -0.64}}], "notes": ["In the potential, 8 of the 25 paths that were found reached the product with no saddle."], "states": [{"state": "the saddle", "is": "a saddle", "energy_eV": -2.58, "lengths_Å": {"Co65–C66": 2.51, "C66–Co55": 1.76}, "imaginary_wavenumber_per_cm": 75, "bonded_neighbours_Å": {"Co55": "C66 1.76, 10 Co at 2.44 to 2.71", "Co65": "C68 1.75, C70 1.82, N72 1.81, Co54 2.35, Co50 2.45, Co55 2.71", "C66": "O67 1.16, Co55 1.76"}, "bader_charges_e": {"Co55": 0.06, "Co65": 0.63, "C66": 0.83, "sum over the atoms from the gas": -1.36}, "moments_muB": {"cell": 113.45, "Co55": 1.16, "Co65": -0.24, "C66": -0.06}, "work_function_eV": 5.63, "dipole_e_Å": -0.22, "other_bonds_since_the_reactants": "Co49–N72, Co50–Co65, Co50–N72, Co54–Co65, Co54–C70, Co61–N72 and Co61–O73 formed"}, {"state": "the path's end", "is": "a minimum", "energy_eV": -2.87, "lengths_Å": {"Co65–C66": 4.15, "C66–Co55": 1.95}, "bonded_neighbours_Å": {"Co55": "C66 1.95, 9 Co at 2.43 to 2.51", "Co65": "C68 1.77, C70 1.81, N72 1.83, Co54 2.29, Co49 2.52, Co50 2.59", "C66": "O67 1.18, Co55 1.95, Co56 1.98, Co60 2.01"}, "bader_charges_e": {"Co55": 0.15, "Co65": 0.62, "C66": 0.58, "sum over the atoms from the gas": -1.6}, "moments_muB": {"cell": 114.57, "Co55": 1.61, "Co65": 0.81, "C66": -0.08}, "work_function_eV": 5.48, "dipole_e_Å": -0.15, "other_bonds_since_the_reactants": "Co49–Co65, Co49–N72, Co50–Co65, Co50–N72, Co54–Co65, Co54–C70, Co56–C66, Co58–C70 and 4 more formed"}]}, {"sort": "scission of its Co–NO bond", "equation": "Co(CO)₃(NO) → Co(CO)₃* + NO*", "reacting_bonds": {"where_the_path's_search_began": "over one Co atom", "bonds_to_break": ["Co65–N72"], "pairs_that_the_search_drew_together": ["Co65–Co50", "N72–Co50"]}, "outcome": "One saddle was found on the path. The product has a lower form, which a learned potential found and DFT relaxed, and the way to it wasn't calculated. The reaction energy is that form's.", "values": [{"quantity": "barrier, from the bound molecule to the highest saddle", "eV": {"r²SCAN+rVV10": 0.36, "optB88-vdW": 0.39, "rev-vdW-DF2": 0.37, "RPBE": 0.41}, "agreement": "The slab's 3 methods with dispersion span 0.03 eV, or 8% of r²SCAN+rVV10's value."}, {"quantity": "energy of the highest saddle, from the reactants apart", "eV": {"r²SCAN+rVV10": -2.31, "optB88-vdW": -2.13, "rev-vdW-DF2": -2.2, "RPBE": -0.2}}, {"quantity": "reaction energy with all the products on the surface, from the reactants apart", "eV": {"r²SCAN+rVV10": -2.79, "optB88-vdW": -2.53, "rev-vdW-DF2": -2.47, "RPBE": -0.99}}], "states": [{"state": "the saddle", "is": "a saddle", "energy_eV": -2.31, "lengths_Å": {"Co65–N72": 2.57, "Co65–Co50": 2.63, "N72–Co50": 1.85}, "imaginary_wavenumber_per_cm": 117, "bonded_neighbours_Å": {"Co50": "N72 1.85, 10 Co at 2.41 to 2.63", "Co65": "C68 1.75, C70 1.80, C66 1.83, Co54 2.38, Co55 2.42, Co50 2.63", "N72": "O73 1.26, Co50 1.85, Co49 1.91, Co61 2.11"}, "bader_charges_e": {"Co50": 0.14, "Co65": 0.54, "N72": -0.33, "sum over the atoms from the gas": -1.5}, "moments_muB": {"cell": 113.51, "Co50": 1.45, "Co65": 0.07, "N72": -0.2}, "work_function_eV": 5.6, "dipole_e_Å": -0.21, "other_bonds_since_the_reactants": "Co49–N72, Co54–Co65, Co54–C70, Co55–Co65, Co55–C66, Co61–N72 and Co61–O73 formed"}, {"state": "the settled product", "bonded_neighbours_Å": {"Co50": "N72 1.90, 9 Co at 2.45 to 2.52", "Co65": "C68 1.77, C66 1.77, C70 1.77, Co54 2.38, Co55 2.38, Co59 2.47", "N72": "O73 1.21, Co62 1.89, Co61 1.90, Co50 1.90"}, "bader_charges_e": {"Co50": 0.21, "Co65": 0.39, "N72": -0.26}, "moments_muB": {"cell": 115.01, "Co50": 1.61, "Co65": 0.57, "N72": -0.16}, "work_function_eV": 5.55, "dipole_e_Å": -0.18}]}], "rates": {"about": "Rates are by transition-state theory, from each named method's energies on r²SCAN+rVV10's structures, with a value for each temperature. The spread is the range of the methods' logarithms. rev-vdW-DF2 and optB88-vdW are close kin, so their agreement shows little. Gases are ideal, with their translation, rigid rotation, symmetry number and spin. Calculated vibrations are r²SCAN+rVV10's harmonic ones, of the whole molecule and of the surface's light atoms that it engages. A small imaginary one counts as real, and any under 50 cm⁻¹ is raised to that. Estimated vibrations come from a rule of ours, which turns a gas's rigid motions into soft vibrations and is fitted to calculated ones, so their prefactors are only typical ones. On 919 calculated states, most of them outside that fit, it misses the free energy's thermal part by 12% on average (about 13-fold in a rate at 280 °C), and by far more with bulky ligands, so it's shifted to match a like calculated state where there is one. Every site is taken to cover 0.2 nm², to match the calculated one, to ignore its neighbours and to trap each molecule that strikes it while it's empty. Desorption follows from that by detailed balance. “At once” marks a constant over kT/h, about 10¹³ s⁻¹, where this theory fails and no spread is given. A reaction's rate is how fast an unreacted site is converted for good, if that were its only reaction. A product can fall back until its by-product leaves, or until a further step uses it up, which is assumed to take a second. Only the time that a site spends unreacted is counted, so a rate can exceed that step's. The rate includes the wait for a molecule, so it can't exceed the collisions, and methods that all reach that limit may still differ on the barrier. Tunnelling, other conformers and a weakly bound molecule's free gliding are left out, so the spread isn't the whole error. These are single steps on an ideal face, and not rates of growth.", "celsius": [150, 250, 350, 450], "gas_pressure_Pa": 10, "log10_collisions_with_a_site_per_second": [4.3, 4.2, 4.2, 4.2], "the_whole_molecule": {"vibrations": "calculated", "entropy_of_adsorption_J_per_mol_K_at_250_C_and_1_bar": -203, "desorption": {"log10_prefactor_per_second_at_250_C": 18.6, "arrhenius_activation_energy_eV_at_250_C": {"r²SCAN+rVV10": 2.66, "rev-vdW-DF2": 2.55, "optB88-vdW": 2.5}, "log10_rate_constant_per_second": {"r²SCAN+rVV10": [-13.1, -7.0, -2.9, 0.0], "rev-vdW-DF2": [-11.8, -5.9, -2.0, 0.8], "optB88-vdW": [-11.2, -5.5, -1.6, 1.1], "spread": [1.9, 1.5, 1.3, 1.1]}}, "log10_share_of_sites_taken_if_it_did_not_react": {"r²SCAN+rVV10": [0.0, 0.0, 0.0, 0.0], "rev-vdW-DF2": [0.0, 0.0, 0.0, 0.0], "optB88-vdW": [0.0, 0.0, 0.0, 0.0], "spread": [0.0, 0.0, 0.0, 0.0]}}, "reactions": [{"equation": "Co(CO)₃(NO) → O* + C₃CoNO₃*", "vibrations": "calculated and estimated", "over_its_transition_state_from_the_bound_molecule": {"log10_prefactor_per_second_at_250_C": 12.9, "arrhenius_activation_energy_eV_at_250_C": {"r²SCAN+rVV10": 0.42, "rev-vdW-DF2": 0.56, "optB88-vdW": 0.61}, "log10_rate_constant_per_second": {"r²SCAN+rVV10": [7.9, 8.8, 9.5, 9.9], "rev-vdW-DF2": [6.2, 7.4, 8.3, 8.9], "optB88-vdW": [5.6, 7.0, 7.9, 8.6], "spread": [2.3, 1.8, 1.6, 1.3]}}, "log10_reverse_rate_constant_per_second": {"r²SCAN+rVV10": [-14.5, -9.3, -5.8, -3.3], "rev-vdW-DF2": [-15.3, -10.0, -6.4, -3.8], "optB88-vdW": [-16.4, -10.9, -7.1, -4.4], "spread": [1.9, 1.6, 1.3, 1.1]}, "log10_chance_that_a_colliding_molecule_reacts_before_it_leaves": {"r²SCAN+rVV10": [0.0, 0.0, 0.0, 0.0], "rev-vdW-DF2": [0.0, 0.0, 0.0, 0.0], "optB88-vdW": [0.0, 0.0, 0.0, 0.0], "spread": [0.0, 0.0, 0.0, 0.0]}}, {"equation": "Co(CO)₃(NO) → Co(CO)₂(NO)* + CO*", "note": "By r²SCAN+rVV10 at 150 °C its product mostly falls back, so its rate rests on the assumed further step, and would be higher if that is quicker, as when its parts move apart on the metal or one of them desorbs.", "vibrations": "calculated", "over_its_transition_state_from_the_bound_molecule": {"log10_prefactor_per_second_at_250_C": 12.9, "log10_rate_constant_per_second": {"r²SCAN+rVV10": [11.7, 11.9, 12.1, 12.2], "rev-vdW-DF2": [11.8, 12.0, 12.2, 12.3], "optB88-vdW": [11.9, 12.1, 12.2, 12.3], "spread": [0.2, 0.2, 0.1, 0.1]}}}, {"equation": "Co(CO)₃(NO) → Co(CO)₃* + NO*", "note": "By r²SCAN+rVV10 at 150 °C its product mostly falls back, so its rate rests on the assumed further step, and would be higher if that is quicker, as when its parts move apart on the metal or one of them desorbs.", "vibrations": "calculated and estimated", "over_its_transition_state_from_the_bound_molecule": {"log10_prefactor_per_second_at_250_C": 12.9, "log10_rate_constant_per_second": {"r²SCAN+rVV10": [8.7, 9.5, 10.0, 10.4], "rev-vdW-DF2": [8.6, 9.4, 10.0, 10.4], "optB88-vdW": [8.4, 9.3, 9.8, 10.3], "spread": [0.3, 0.2, 0.2, 0.1]}}}]}, "run_times": ["placing of the adsorbate's starts, by geometry alone: 3 s on 4 vCPUs (AMD EPYC).", "relaxations with a learned potential, and not DFT, 2 runs (73 atoms): 3 to 40 s each on one shared H100.", "anneals by molecular dynamics, and relaxations with a learned potential, and not DFT, 5 runs (73 atoms): 53 to 83 s each on one shared H100.", "search for poses with the learned potential PET-MAD-S 1.6.0 and D3 (73 atoms): 1,380 s on 16 vCPUs (AMD EPYC).", "search for poses with the learned potential PET-OMat-S 1.0.0 and D3 (73 atoms): 678 s on 16 vCPUs (AMD EPYC).", "r²SCAN+rVV10 relaxation in our DFT code, with the learned potential PET-OMat choosing the steps (64 atoms): 371 s on 16 vCPUs (AMD EPYC).", "r²SCAN+rVV10 single point in our DFT code, with a search for lower electronic states, 23 runs (64 to 73 atoms): 324 to 1,463 s each on 16 vCPUs (AMD EPYC, Intel Xeon).", "r²SCAN+rVV10 relaxation of a molecule in our DFT code, with the learned potential PET-MAD choosing the steps (9 atoms): 257 s on 8 vCPUs (Intel Xeon).", "r²SCAN+rVV10 single point of a molecule in our DFT code, with a search for lower electronic states (9 atoms): 54 s on 8 vCPUs (AMD EPYC).", "r²SCAN+rVV10 relaxation in our DFT code, with the learned potential PET-MAD choosing the steps, 10 runs (73 atoms): 658 to 1,579 s each on 16 vCPUs (AMD EPYC, Intel Xeon).", "search for the step's paths with the learned potential PET-MAD and D3(BJ), 3 runs (73 atoms): 2,075 to 3,203 s each on 16 vCPUs (AMD EPYC, Intel Xeon).", "r²SCAN+rVV10 search for saddles and their ends in our DFT code, with the learned potential PET-MAD choosing the steps, 4 runs (73 atoms): 4,717 to 30,802 s each on 32 vCPUs (AMD EPYC, Intel Xeon).", "rev-vdW-DF2 single point of a molecule in our DFT code, with a search for lower electronic states (9 atoms): 37 s on 8 vCPUs (AMD EPYC).", "optB88-vdW single point of a molecule in our DFT code, with a search for lower electronic states (9 atoms): 37 s on 8 vCPUs (AMD EPYC).", "RPBE single point of a molecule in our DFT code, with a search for lower electronic states (9 atoms): 21 s on 8 vCPUs (AMD EPYC).", "rev-vdW-DF2 single point in our DFT code, with a search for lower electronic states, 4 runs (64 to 73 atoms): 139 to 670 s each on 16 vCPUs (AMD EPYC, Intel Xeon).", "optB88-vdW single point in our DFT code, with a search for lower electronic states, 4 runs (64 to 73 atoms): 136 to 484 s each on 16 vCPUs (AMD EPYC, Intel Xeon).", "RPBE single point in our DFT code, with a search for lower electronic states, 4 runs (64 to 73 atoms): 123 to 661 s each on 16 vCPUs (AMD EPYC, Intel Xeon).", "rev-vdW-DF2 single points on 7 structures in our DFT code, with a search for lower electronic states (73 atoms): 3,992 s on 16 vCPUs (Intel Xeon).", "optB88-vdW single points on 7 structures in our DFT code, with a search for lower electronic states (73 atoms): 3,182 s on 16 vCPUs (Intel Xeon).", "RPBE single points on 7 structures in our DFT code, with a search for lower electronic states (73 atoms): 4,505 s on 16 vCPUs (Intel Xeon).", "rev-vdW-DF2 single points on 3 structures in our DFT code, with a search for lower electronic states, 3 runs (73 atoms): 776 to 1,261 s each on 16 vCPUs (AMD EPYC, Intel Xeon).", "optB88-vdW single points on 3 structures in our DFT code, with a search for lower electronic states, 3 runs (73 atoms): 626 to 1,629 s each on 16 vCPUs (AMD EPYC, Intel Xeon).", "RPBE single points on 3 structures in our DFT code, with a search for lower electronic states, 3 runs (73 atoms): 942 to 2,220 s each on 16 vCPUs (Intel Xeon).", "r²SCAN+rVV10 force constants by finite differences in our DFT code, 4 runs (73 atoms): 4,502 to 15,963 s each on 16 vCPUs (AMD EPYC, Intel Xeon).", "r²SCAN+rVV10 force constants by finite differences in our DFT code (9 atoms): 260 s on 8 vCPUs (AMD EPYC)."]}